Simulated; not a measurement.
{"formula": "As2S3", "space_group": "P2_1/c", "property": "relaxed structure and ground state", "method": {"name": "BLYP", "program": "dft", "in_general": "The crystal is relaxed with density functional theory in a plane-wave PAW code, using BLYP, a GGA functional, with spin. DFT starts from a learned potential's guess (PET-MAD or PET-OMat) where that lies near the starting structure, and from the starting structure too where the guess goes far. A few collinear magnetic orders are tried wherever a moment survives, and the relaxation keeps the starting symmetry unless such an order lowers it. All this is at 0 K, for perfectly ordered crystals, without zero-point energy, spin–orbit coupling, a Hubbard U or long-range dispersion forces."}, "caution": "Some of these results are doubtful; see the notes after them.", "structure": {"cell": {"a": 5.085, "b": 17.922, "c": 12.521, "beta": 113.97}, "sites": [["As", "4e", -0.1591, 0.2937, 0.1], ["As", "4e", 0.1446, 0.2064, -0.0962], ["S", "4e", 0.2543, 0.7431, 0.2481], ["S", "4e", -0.0497, 0.1803, 0.038], ["S", "4e", 0.6221, 0.6802, 1.0342]], "relaxed_in": "BLYP", "starting_structure": "a measured one from the Crystallography Open Database", "before_relaxation": {"space_group": "P2_1/c", "cell": {"a": 4.256, "b": 9.577, "c": 12.191, "beta": 109.75}, "sites": [["As", "4e", 0.098, 0.3083, 0.2353], ["As", "4e", 0.374, 0.1788, 0.0132], ["S", "4e", 0.0634, 0.7065, 0.1223], ["S", "4e", 0.1627, 0.1028, 0.1526], ["S", "4e", 0.3934, 0.6213, 0.9015]]}}, "values": {"volume_Å3_per_atom": 52.13, "density_g_per_cm3": 1.57, "formation_energy_eV_per_atom": -0.142, "band_gap_eV": 2.28, "least_direct_gap_eV": 2.37, "magnetic_order": "none"}, "measured": ["The calculation began from the structure of COD 9008211 (Mullen and Nowacki, Zeitschrift für Kristallographie 136, 48, 1972)."], "notes_on_the_results": {"notes": ["Relaxed As₂S₃: space group P2_1/c, which is within 0.1 Å of space group Pnma, 20 atoms in the primitive cell, 52.13 Å³ per atom, 1.57 g/cm³", "Neighbours: As1 has 3 S (2 at 2.32 and 1 at 2.33 Å) [AsS₃ trigonal pyramid]. As2 has 3 S (2 at 2.32 and 1 at 2.33 Å) [AsS₃ trigonal pyramid]. S1 has 2 As at 2.33 Å (97° apart). S2 has 2 As at 2.32 Å (107° apart). S3 has 2 As at 2.32 Å (107° apart).", "The strongest bonds, judged by their lengths, form layers, and the shortest contact between those is S–S at 6.57 Å.", "DFT ends in this structure from the starting structure.", "Formation energy: −0.142 eV per atom, from grey As (space group R-3m) and orthorhombic S₈ (space group Fddd).", "Magnetism: no moments survive from a start with parallel spins.", "Band gap (BLYP): 2.28 eV, indirect, from the zone-boundary point k = (0.5, 0, −1) to Γ. The least direct gap is 2.37 eV, at a point near k = (0, 0, 0.15). Here k is in the reciprocal axes of the conventional cell."], "on_the_method": {"caveats": ["Its layers, chains or molecules are all but unbound in this functional, so its volume probably depends on where the relaxation stopped."]}}, "run_times": {"this_calculation": ["BLYP single point, 2 runs (20 atoms, 20 k-points, spin-polarised): 38 to 64 s each on 4 vCPUs (Intel Xeon).", "BLYP relaxation, unconverged (20 atoms, 20 k-points, 30 steps): 92 s on 16 vCPUs (Intel Xeon).", "BLYP relaxation, 5 runs (20 atoms): from 32 s (6 k-points, 2 steps) to 7.9 min (8 k-points, 27 steps) on 4 vCPUs, summing to 21 min.", "BLYP relaxation, 5 runs (20 atoms): from 8 s (12 k-points, 2 steps) to 3.4 min (12 k-points, 29 steps) on 16 vCPUs, summing to 5.1 min.", "BLYP single point with band energies, 3 runs (20 atoms, 12 k-points): from 11 s (bands at 20 k-points) to 17 s (bands at 54 k-points) on 16 vCPUs, summing to 41 s.", "BLYP single point with band energies (20 atoms, 12 k-points, bands at 9 k-points): 30 s on 4 vCPUs (Intel Xeon).", "Together these used 3.5 vCPU-hours."]}}